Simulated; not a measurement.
{"material": "amorphous Al₅₁Y₂₅Hf₂₄ oxide", "family": "amorphous high-κ oxides", "design": {"base": "Al", "second": "Y", "second_percent": 25, "third": "Hf", "third_percent": 24, "fourth": null, "fourth_percent": 0, "nitrogen": 0}, "nominal_atomic_percent": {"Al": 19.47, "Hf": 9.16, "O": 61.83, "Y": 9.54}, "method": "One cell of this glass, which learned potentials quenched from the melt and DFT then relaxed. One cell's values scatter about the glass's. Springs kept the hot anions from pairing. So fast a quench leaves more disorder than a real glass has, and the composition may really crystallise or unmix. VASP then calculated the cells in r²SCAN+rVV10 at one k-point, without spin. A cell counts as relaxed if no force is over 0.15 eV/Å. A learned potential proposes how the ions follow a strain or a field, and directions in which it slides are pinned. That can leave one cell's modulus a fifth too high. The moduli are Voigt's averages, an upper bound. Neighbours are counted within 1.32 times the cation's usual distance to its three nearest anions, and their means are over the cations. The mean bond length averages each kind of bond's median. The formation energy is from the elements' crystals and molecules, whose runs had their own cutoff and k-meshes, with no correction. The electrons' responses are plain r²SCAN's. The spectrum is of independent electrons on a finer mesh, with the empty bands raised by HSE06's shift. Tauc's line is fitted where α is 30,000 to 200,000 per cm, and no gap is given where it ends well below the cells' lowest transitions. The index is at 633 nm, from ε∞ in a finite field, with that spectrum's dispersion.", "check_against_measurements": {"summary": "Against measurements on dense films and bulk glasses of oxides and oxynitrides, this method's mean error, and its root-mean-square error in a change, were: density 1% low and 5% (45 cases); Young's modulus 18% low and 21% (29 cases); index 1% high and 3% (34 cases); dielectric constant κ 3% low and 37% (76 cases); Tauc gap 13% low and 23% (31 cases, and 1 with no value). Over amorphous materials of all sorts, they were 1% high and 2% for 50 bond lengths, and 1% high and 13% for 53 coordination numbers. No formation energy or thermal conductivity was compared.", "properties": {"density": {"bar": "met", "least_change_taken_as_resolved": "12%"}, "Young's modulus": {"bar": "missed, with an error in a change of 21% (23% among films), against a bar of 11% and 64% for predicting no change", "least_change_taken_as_resolved": "26%"}, "refractive index": {"bar": "missed, with an error in a change of 4.1% among films, against a bar of 3.5% and 19% for predicting no change", "least_change_taken_as_resolved": "7%"}, "dielectric constant κ": {"bar": "missed, with an error in a change of 37% (45% among films), against a bar of 15% and 90% for predicting no change", "least_change_taken_as_resolved": "57%"}, "Tauc gap": {"bar": "missed, with an error in a change of 23%, against a bar of 9% and 39% for predicting no change", "least_change_taken_as_resolved": "26%"}, "mean bond length": {"bar": "missed, with an error in a change of 2.7% among films, against a bar of 2% and 22% for predicting no change", "least_change_taken_as_resolved": "4%"}, "mean coordination number": {"bar": "missed, with an error in a change of 13% (15% among films), against a bar of 10% and 69% for predicting no change", "least_change_taken_as_resolved": "17%"}}}, "atoms_in_the_cell": {"Al": 19, "Hf": 9, "O": 60, "Y": 9}, "density_g_per_cm3": 5.337, "youngs_modulus_gpa": 139.429, "mean_coordination": 5.378, "mean_bond_length_angstrom": 2.028, "formation_energy_ev_per_atom": -3.53, "static_dielectric_constant": 11.933, "refractive_index": 1.844, "tauc_gap_ev": 5.814, "bulk_modulus_gpa": 122.39, "shear_modulus_gpa": 53.212, "electronic_dielectric_constant": 3.328, "hse06_gap_between_levels_at_gamma_ev": 5.593, "failures": [], "structure_from_the_learned_potential": {"cubic_cell_side_angstrom": 10.67, "positions_angstrom": {"Al": [[3.987, 3.85, 0.098], [4.312, 9.125, 9.502], [8.751, 7.908, 6.755], [6.476, 8.895, 3.419], [9.458, 5.205, 6.384], [8.023, 2.924, 4.719], [0.294, 9.597, 5.188], [0.427, 7.257, 2.907], [0.033, 9.87, 8.138], [0.091, 1.107, 10.094], [4.428, 4.498, 7.011], [8.895, 7.767, 1.187], [1.086, 0.739, 2.675], [2.912, 1.153, 9.505], [2.97, 10.001, 6.861], [3.406, 2.912, 2.637], [6.187, 4.503, 1.479], [4.308, 6.435, 9.753], [5.495, 4.337, 4.338]], "Hf": [[1.703, 8.859, 0.504], [7.565, 10.55, 6.039], [5.531, 1.426, 8.209], [0.35, 3.769, 3.636], [8.664, 2.166, 8.11], [8.985, 2.838, 1.248], [1.394, 5.371, 0.701], [10.059, 6.544, 9.087], [7.965, 6.398, 3.89]], "O": [[7.328, 10.321, 4.041], [1.48, 2.119, 9.633], [6.386, 5.224, 3.05], [9.255, 6.864, 5.392], [4.043, 1.281, 2.838], [3.141, 10.316, 10.388], [2.712, 3.926, 1.369], [5.566, 10.484, 9.723], [1.944, 7.204, 1.86], [7.684, 4.222, 0.658], [1.69, 2.313, 3.264], [7.165, 8.698, 7.001], [8.455, 6.799, 10.374], [7.585, 1.362, 1.58], [5.032, 5.623, 8.259], [0.689, 7.241, 10.357], [6.325, 2.767, 4.391], [0.22, 4.201, 5.602], [2.033, 10.042, 2.15], [1.197, 9.644, 6.811], [10.256, 0.889, 8.141], [0.011, 0.117, 3.928], [8.377, 1.783, 6.018], [0.954, 8.166, 4.382], [9.338, 2.199, 10.057], [2.72, 4.76, 6.92], [9.195, 2.797, 3.381], [3.318, 7.831, 10.304], [5.656, 0.395, 6.387], [8.245, 4.637, 5.097], [5.421, 5.277, 5.782], [3.535, 7.43, 5.252], [10.658, 4.074, 1.603], [5.107, 9.404, 2.519], [10.409, 8.607, 1.816], [9.59, 8.499, 8.299], [0.209, 4.837, 9.811], [3.176, 10.363, 5.158], [4.729, 2.803, 6.933], [9.433, 3.944, 7.714], [2.938, 5.118, 9.911], [5.063, 3.162, 1.507], [4.248, 2.297, 9.864], [6.841, 2.99, 8.662], [1.101, 5.608, 3.539], [9.484, 6.409, 2.522], [10.569, 1.086, 1.326], [7.493, 0.459, 8.135], [0.584, 10.041, 9.838], [3.347, 0.759, 7.855], [3.872, 3.728, 4.109], [8.361, 9.404, 0.485], [7.728, 8.073, 2.532], [6.473, 7.636, 4.645], [3.911, 8.83, 7.753], [5.643, 7.758, 9.458], [9.378, 9.473, 5.961], [0.293, 6.102, 7.317], [5.285, 5.278, 0.15], [8.33, 6.281, 7.671]], "Y": [[7.372, 9.116, 9.327], [5.283, 7.4, 6.569], [7.083, 5.191, 9.241], [8.937, 10.403, 2.354], [1.747, 6.217, 5.583], [1.091, 3.903, 8.053], [3.226, 8.833, 3.589], [5.441, 0.776, 1.285], [4.425, 1.569, 5.015]]}}, "structure_relaxed_by_dft": {"cubic_cell_side_angstrom": 10.647, "positions_angstrom": {"Al": [[3.979, 3.839, 0.093], [4.302, 9.1, 9.494], [8.732, 7.899, 6.732], [6.467, 8.881, 3.407], [9.419, 5.202, 6.366], [8.005, 2.913, 4.705], [0.306, 9.582, 5.179], [0.427, 7.233, 2.908], [0.032, 9.859, 8.122], [0.094, 1.116, 10.076], [4.414, 4.484, 7.003], [8.889, 7.754, 1.178], [1.102, 0.737, 2.672], [2.902, 1.152, 9.474], [2.965, 9.965, 6.844], [3.4, 2.91, 2.631], [6.18, 4.487, 1.473], [4.303, 6.419, 9.742], [5.49, 4.327, 4.33]], "Hf": [[1.69, 8.837, 0.503], [7.55, 10.531, 6.023], [5.518, 1.408, 8.191], [0.349, 3.755, 3.65], [8.635, 2.163, 8.093], [8.983, 2.843, 1.245], [1.391, 5.356, 0.684], [10.027, 6.522, 9.061], [7.949, 6.393, 3.869]], "O": [[7.301, 10.316, 4.028], [1.48, 2.126, 9.611], [6.377, 5.214, 3.041], [9.239, 6.855, 5.368], [4.026, 1.272, 2.831], [3.124, 10.29, 10.351], [2.695, 3.896, 1.353], [5.551, 10.456, 9.698], [1.933, 7.159, 1.853], [7.677, 4.218, 0.65], [1.696, 2.309, 3.278], [7.145, 8.687, 6.975], [8.428, 6.792, 10.347], [7.583, 1.371, 1.575], [5.022, 5.609, 8.246], [0.682, 7.226, 10.321], [6.308, 2.754, 4.378], [0.198, 4.15, 5.625], [2.039, 10.015, 2.142], [1.195, 9.614, 6.799], [10.248, 0.906, 8.114], [0.024, 0.123, 3.923], [8.37, 1.785, 6.008], [0.959, 8.154, 4.37], [9.322, 2.202, 10.03], [2.704, 4.733, 6.912], [9.179, 2.785, 3.376], [3.311, 7.807, 10.302], [5.636, 0.382, 6.366], [8.221, 4.629, 5.079], [5.413, 5.261, 5.776], [3.529, 7.424, 5.258], [0.002, 4.065, 1.616], [5.102, 9.384, 2.497], [10.407, 8.587, 1.806], [9.573, 8.485, 8.274], [0.204, 4.817, 9.78], [3.156, 10.339, 5.141], [4.722, 2.793, 6.921], [9.355, 3.976, 7.73], [2.937, 5.112, 9.889], [5.049, 3.154, 1.506], [4.243, 2.288, 9.834], [6.814, 2.971, 8.658], [1.082, 5.6, 3.574], [9.466, 6.386, 2.495], [10.565, 1.099, 1.323], [7.481, 0.453, 8.114], [0.571, 10.025, 9.825], [3.333, 0.754, 7.825], [3.859, 3.743, 4.097], [8.357, 9.393, 0.479], [7.742, 8.08, 2.538], [6.451, 7.617, 4.621], [3.902, 8.803, 7.748], [5.629, 7.739, 9.456], [9.359, 9.457, 5.934], [0.273, 6.089, 7.29], [5.275, 5.264, 0.155], [8.291, 6.292, 7.635]], "Y": [[7.362, 9.085, 9.306], [5.286, 7.378, 6.567], [7.074, 5.164, 9.208], [8.926, 10.389, 2.352], [1.752, 6.212, 5.587], [1.06, 3.866, 8.01], [3.226, 8.801, 3.577], [5.44, 0.769, 1.292], [4.394, 1.567, 5.012]]}}, "run_times": ["melt and quench on the learned potential PET-MAD-S 1.6 (with VASP's single points, to correct its pressure), 6 runs (97 to 102 atoms): 7,751 to 8,494 s each on 4 vCPUs (AMD EPYC).", "r²SCAN+rVV10 relaxation in VASP, 6 runs (97 to 102 atoms): 238 to 437 s each on 16 vCPUs (AMD EPYC, Intel Xeon).", "r²SCAN response to a field in VASP, 4 runs (97 to 102 atoms): 790 to 5,151 s each on 16 vCPUs (AMD EPYC, Intel Xeon).", "r²SCAN+rVV10 force constants in VASP, 4 runs (97 to 102 atoms): 524 to 839 s each on 16 vCPUs (AMD EPYC, Intel Xeon).", "r²SCAN+rVV10 elastic constants in VASP, 6 runs (97 to 102 atoms): 903 to 4,817 s each on 16 vCPUs (AMD EPYC, Intel Xeon).", "HSE06 levels in VASP, 4 runs (97 to 102 atoms): 187 to 533 s each on 16 vCPUs (AMD EPYC, Intel Xeon).", "r²SCAN optical spectrum in VASP, 4 runs (97 to 102 atoms): 656 to 1,270 s each on 16 vCPUs (AMD EPYC, Intel Xeon)."]}